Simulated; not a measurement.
{"reaction": "[MoO₃(OH)]⁻ + C₆H₆O₂ ⇌ [MoO₂(C₆H₄O₂)(OH)(H₂O)]⁻", "what": "Exchange of hydroxide, oxide or water for C₆H₆O₂, to give Mo(VI) with 1 × catecholate, at a net charge of −1", "ligand": {"name": "catecholate", "as_a_neutral_molecule": "C₆H₆O₂", "SMILES_without_its_movable_protons,_and_with_its_donors_numbered": "[O-:1]c1ccccc1[O-:2]"}, "about": "An equilibrium in water at 25 °C and infinite dilution, of the sort that decides what wet etches, cleans and polishes dissolve and keep in solution. A complex here has one central atom, and is given in its lowest form found, with whatever number of bound waters that has. Ions and ligands are crossed to fill series, so many of these species would really precipitate, polymerise or react further, or form too slowly to be seen, and none of that is considered.", "series": ["Exchange of hydroxide, oxide or water for C₆H₆O₂, to give M(VI) with 1 × catecholate, at a net charge of −1", "Exchange of hydroxide, oxide or water for L, with a charge of 0, to give Mo(VI) with 1 × L, at a net charge of −1", "Exchange of hydroxide, oxide or water for C₆H₆O₂, to give Mo(VI) with n × catecholate, at a net charge of −1", "Exchange of hydroxide, oxide or water for C₆H₆O₂, to give Mo(VI) with 1 × catecholate, at a net charge of q"], "method": {"solvent": "There are two models of the water, both inside a continuum. The fuller one gives each solute 12 explicit outer waters, beyond any that are bound to its centre. The other has no outer waters. The continuum has no hydrogen bonds, and hydrates small or highly charged ions too weakly, so without outer waters a reaction that neutralises charge is often too favourable by many powers of ten.", "structures": "The learned potential OrbMol-v2, with a cheap continuum and corrections from DFT, searched the number of bound waters, the donors, the protons' places, the shape and the conformation. The lowest forms were then relaxed in B3LYP-D4 by PySCF, in C-PCM water with SMD's radii, with def2-SVP on H to F, def2-TZVP on heavier atoms (less the main groups' f functions), and diffuse functions on N, chalcogens and halogens. They were ranked by their free energy in ωB97M-V, the main method, less 8 kJ/mol for each bound water, which is our estimate of its gain from outer waters. The lowest was given outer waters, as were any close second and any likely form with one or two more bound waters, which may last only among outer ones. The lowest of those was then taken, by that method and the potential's vibrations, or by DFT's own where those were in doubt. It's used in every method. The model with no outer waters uses the form from which that cluster was begun, which needn't be its own lowest. Except under its clusters, a species is described below as it is with no outer waters.", "outer_waters": "The learned potential searched about 250 arrangements of the outer waters on that form, and B3LYP-D4 relaxed the whole of the likeliest cluster in which the solute keeps its protons and ligands. Its vibrations are from one-sided differences of DFT's forces, less the potential's estimate of their anharmonic error. A solute X has the chemical potential of X(H₂O)₁₂, less that of (H₂O)₁₂ at a twelfth of the liquid's concentration. One minimum so stands for the liquid's many arrangements. Bound waters may come off as it relaxes, which leaves more than 12 outer ones, and those further ones are subtracted at water's own chemical potential. The solute's conformation isn't searched again among the waters, so it may keep an inner hydrogen bond that they would really open. A free ligand, or an ion with only water's ligands, usually has the mean of two or three independent searches. Any CCSD(T) value with outer waters is ωB97M-V's, plus what CCSD(T) changes in the reaction without them, in which each proton is for this counted as H₃O⁺ less H₂O. There is none if a species has another form among the waters.", "free_energies": "All methods share the terms for nuclear motion: a rigid rotor with B3LYP-D4's unscaled harmonic vibrations, from differences of its forces, with Grimme's free-rotor entropy for modes under about 100 cm⁻¹. Small imaginary wavenumbers, which waters' nearly free turns often give, count as real. The terms include the spin's multiplicity and the symmetry number, which for a complex and its clusters is that of its donors on the nearest ideal polyhedron, halved if it's chiral and its ligand isn't. A linear complex has the whole molecule's, if that is larger. Other forms, conformers and orbital degeneracy aren't counted. Solutes are at 1 mol/L, and water is the pure liquid.", "stand_ins": "So it searched again, with a closed-shell element standing in for the centre, for the forms and outer waters of [MoO₃(OH)]⁻, and for the forms and outer waters of [MoO₂(C₆H₄O₂)(OH)(H₂O)]⁻. DFT relaxed both results with the real element, and the second was taken if it was clearly lower or a new form.", "energies": "Final energies are single points by PySCF, in the def2-TZVPD basis with density fitting, in SMD's continuum of water at 25 °C, with SMD18's radii for Br and I and at least 2 Å for each metal. Elements past Kr have def2's scalar-relativistic core potentials, and there is no other relativity, no spin–orbit coupling and no counterpoise correction. The second continuum is C-PCM, with 1.2 times the van der Waals radii (1.32 Å for H, and at least 2.4 Å for metals) and no surface tensions. The values in a vacuum are on the same structures. There most ions with two or more negative charges don't bind their last electrons, which only the basis holds in. CCSD(T) is a composite estimate of its basis limit in a vacuum, with ωB97M-V's solvation energy added: Hartree–Fock in quadruple zeta, MP2's correlation extrapolated from triple and quadruple zeta (both by PySCF), and Psi4's DLPNO-CCSD(T) less its local MP2 in triple zeta, with its normal cut-offs, but for a tight one on pairs and looser ones on triples. The bases are jun-cc-pV(n+d)Z for H, B to F and Al to Cl, cc-pwCVnZ for the d block, and aug-cc-pwCVnZ less its highest diffuse shell for the heavier p block, with core potentials from Cu on. The d block's outer cores and the heavier p block's d shells are correlated, and other cores are frozen. On 14 small reactions of ours, the local approximation was 0.014 eV (0.6% of their mean size) from canonical CCSD(T) on average, and at most 0.04 eV (3%), and bound every complex a little too weakly. The local approximation can err more for a metal's oxo ions than for other species. On seven such reactions it was within 0.04 eV of canonical CCSD(T) for four, and off by 1.0, 2.2 and 2.3 powers of ten for the rest, the last being for HMnO₄'s pKa with no outer waters, which it puts at −2.0 against the canonical −4.3 (about 50% off).", "water": "With outer waters, a water molecule's chemical potential is the step from (H₂O)₁₂ to (H₂O)₁₃, by the means of about 16 searches of each. Without them, it's that of one molecule in the continuum, at 55.34 mol/L.", "properties": "Charges, spins and Wiberg's bond orders are of ωB97M-V's orbitals in SMD, in intrinsic atomic orbitals that are built on the free atoms' Hartree–Fock orbitals. The frontier levels are that calculation's too, where the lowest empty one is often a diffuse state, and the dipole is about the centre of mass.", "tests": "Of 464 species that were searched again with twice the starts, 13 came out over 14 kJ/mol lower with outer waters, which is 2.5 powers of ten in a constant, and 13 as much higher. The largest fall was 25 kJ/mol. Of 925 searches of outer waters on ions that had several, 1 ended over 25 kJ/mol above their middle one, or the lower of two. Such a stray is left out, but wouldn't be noticed in a complex with a ligand, which nearly always has only one. In 189 reactions with no outer waters, ωB97M-V/def2-QZVPPD was 2.9 kJ/mol from the main method on average (4.2% of their free energies' mean size). In 189 reactions with no outer waters, ωB97M-V by Psi4 was 0.9 kJ/mol from the main method on average (1.3% of their free energies' mean size).", "runs": "The runs below include those on rival forms, whose warnings needn't apply to the forms that are used."}, "results": [{"model": "with 12 outer waters", "equation": "[MoO₃(OH)]⁻ + C₆H₆O₂ ⇌ [MoO₂(C₆H₄O₂)(OH)(H₂O)]⁻", "known_error": "We found too few measured constants of this sort to check it. As a rough guide, this is the check of our binding constants. Against 553 binding constants that were measured, or follow from measured constants, ωB97M-V's values with 12 outer waters were 2.5 powers of ten off on average (50% of their mean size), with a mean error of +1.8.", "scatter": "Independent searches of one solute's outer waters scatter by about 6 kJ/mol, which here is a standard deviation of about 1.3 in the value.", "log₁₀ K of exchange": {"ωB97M-V": 0.1, "PBE0-D3(BJ)": -2.0, "r²SCAN-D4": -0.3, "CCSD(T)": 0.9}, "agreement": "The 4 methods differ in sign, and span 2.9. They share the structures and the model of the water, whose errors aren't in that spread."}, {"model": "with no outer waters", "equation": "[MoO₃(OH)]⁻ + C₆H₆O₂ ⇌ [MoO₂(C₆H₄O₂)(OH)(H₂O)]⁻", "known_error": "We found too few measured constants of this sort to check it. As a rough guide, this is the check of our binding constants. Against 553 binding constants that were measured, or follow from measured constants, ωB97M-V's values with no outer waters were 9.3 powers of ten off on average (185% of their mean size), with a mean error of +9.3.", "log₁₀ K of exchange": {"ωB97M-V": -0.4, "PBE0-D3(BJ)": -1.0, "r²SCAN-D4": 1.6, "LC-ωPBE-D3(BJ)": -0.8, "CCSD(T)": 0.3}, "agreement": "The 5 methods differ in sign, and span 2.6. They share the structures and the model of the water, whose errors aren't in that spread.", "in_another_continuum": {"ωB97M-V in C-PCM": 2.1}}], "free_energy's_parts_kJ_per_mol": {"ωB97M-V energy in a vacuum": -91.2, "ωB97M-V SMD solvation": 50.7, "B3LYP-D4 nuclear motion, with spin and symmetry": 42.8, "total with no outer waters": 2.3, "ωB97M-V change to the model with outer waters": -2.9, "total with 12 outer waters": -0.7}, "species": [{"species": "[MoO₃(OH)]⁻", "spin": "singlet", "coordination_number": 4, "shape": "tetrahedral", "bonds_to_the_centre": [{"donor": "O", "B3LYP-D4_lengths_Å": [1.736, 1.738, 1.738], "ωB97M-V_bond_orders": [1.5, 1.48, 1.48]}, {"donor": "OH", "B3LYP-D4_lengths_Å": [1.916], "ωB97M-V_bond_orders": [0.71]}], "ωB97M-V_charges_e": {"Mo": 1.88, "O, on average": -0.81, "OH": -0.45}, "most_positive_proton": {"on": "O", "ωB97M-V_charge_e": 0.415, "B3LYP-D4_bond_length_Å": 0.972}, "ωB97M-V_levels_eV": {"highest filled": -10.364, "lowest empty": 0.836}, "ωB97M-V_dipole_D": 4.85, "ωB97M-V_SMD_solvation_energy_kJ_per_mol": -283.3, "CCSD_T1_diagnostic": 0.0261, "B3LYP-D4_zero_point_energy_kJ_per_mol": 55.8, "symmetry_number": 3, "searched": {"relaxations by the learned potential": 528, "constitutions ranked by DFT": 25, "forms that DFT began to relax": 13}, "its_clusters_with_outer_waters": [{"hydrogen_bonds_given_to_the_outer_waters": 1, "hydrogen_bonds_taken_from_them": 7, "ωB97M-V_charge_on_them_e": -0.24, "B3LYP-D4_bonds_to_the_centre_Å": {"O": [1.742, 1.743, 1.754], "OH": [1.863]}, "ωB97M-V_chemical_potential_less_that_with_no_outer_waters_kJ_per_mol": 3.2}, {"hydrogen_bonds_given_to_the_outer_waters": 1, "hydrogen_bonds_taken_from_them": 6, "ωB97M-V_charge_on_them_e": -0.2, "B3LYP-D4_bonds_to_the_centre_Å": {"O": [1.74, 1.747, 1.747], "OH": [1.873]}, "ωB97M-V_chemical_potential_less_that_with_no_outer_waters_kJ_per_mol": 5.3}, {"hydrogen_bonds_given_to_the_outer_waters": 1, "hydrogen_bonds_taken_from_them": 6, "ωB97M-V_charge_on_them_e": -0.19, "B3LYP-D4_bonds_to_the_centre_Å": {"O": [1.739, 1.747, 1.748], "OH": [1.872]}, "ωB97M-V_chemical_potential_less_that_with_no_outer_waters_kJ_per_mol": 5.3}]}, {"species": "C₆H₆O₂", "spin": "singlet", "the_ligands'_movable_protons_are_on": {"phenolic O": 2}, "most_positive_proton": {"on": "O", "ωB97M-V_charge_e": 0.426, "B3LYP-D4_bond_length_Å": 0.97}, "ωB97M-V_most_negative_donor's_charge_e": -0.57, "ωB97M-V_levels_eV": {"highest filled": -8.312, "lowest empty": 1.026}, "ωB97M-V_dipole_D": 3.54, "ωB97M-V_SMD_solvation_energy_kJ_per_mol": -33.1, "CCSD_T1_diagnostic": 0.0114, "B3LYP-D4_zero_point_energy_kJ_per_mol": 284.4, "symmetry_number": 1, "searched": {"relaxations by the learned potential": 132, "constitutions ranked by DFT": 1, "forms that DFT began to relax": 2}, "its_clusters_with_outer_waters": [{"hydrogen_bonds_given_to_the_outer_waters": 2, "hydrogen_bonds_taken_from_them": 3, "ωB97M-V_charge_on_them_e": 0.05, "ωB97M-V_chemical_potential_less_that_with_no_outer_waters_kJ_per_mol": 5.6}, {"hydrogen_bonds_given_to_the_outer_waters": 2, "hydrogen_bonds_taken_from_them": 3, "ωB97M-V_charge_on_them_e": 0.03, "ωB97M-V_chemical_potential_less_that_with_no_outer_waters_kJ_per_mol": 10.7}, {"hydrogen_bonds_given_to_the_outer_waters": 2, "hydrogen_bonds_taken_from_them": 3, "ωB97M-V_charge_on_them_e": 0.04, "ωB97M-V_chemical_potential_less_that_with_no_outer_waters_kJ_per_mol": 4.7}]}, {"species": "[MoO₂(C₆H₄O₂)(OH)(H₂O)]⁻", "spin": "singlet", "coordination_number": 6, "shape": "distorted octahedral", "opposite_each_other": ["H₂O and O", "O and phenolic O of C₆H₄O₂", "OH and phenolic O of C₆H₄O₂"], "bonds_to_the_centre": [{"donor": "phenolic O of C₆H₄O₂", "B3LYP-D4_lengths_Å": [1.995, 2.102], "ωB97M-V_bond_orders": [0.61, 0.43]}, {"donor": "O", "B3LYP-D4_lengths_Å": [1.718, 1.725], "ωB97M-V_bond_orders": [1.65, 1.64]}, {"donor": "OH", "B3LYP-D4_lengths_Å": [1.93], "ωB97M-V_bond_orders": [0.74]}, {"donor": "H₂O", "B3LYP-D4_lengths_Å": [2.588], "ωB97M-V_bond_orders": [0.11]}], "ωB97M-V_charges_e": {"Mo": 1.86, "C₆H₄O₂": -1.16, "O, on average": -0.68, "OH": -0.43, "H₂O": 0.07}, "most_positive_proton": {"on": "O", "ωB97M-V_charge_e": 0.42, "B3LYP-D4_bond_length_Å": 0.97}, "ωB97M-V_levels_eV": {"highest filled": -7.719, "lowest empty": 0.266}, "ωB97M-V_dipole_D": 8.28, "ωB97M-V_SMD_solvation_energy_kJ_per_mol": -265.7, "CCSD_T1_diagnostic": 0.0208, "B3LYP-D4_zero_point_energy_kJ_per_mol": 341.0, "symmetry_number": 0.5, "searched": {"relaxations by the learned potential": 1056, "constitutions ranked by DFT": 91, "forms that DFT began to relax": 25}, "other_forms": [{"form": "[MoO₂(C₆H₄O₂)(OH)]⁻", "spin": "singlet", "shape": "square pyramidal", "donors": {"phenolic O of C₆H₄O₂": 2, "O": 2, "OH": 1}, "free_energy_above_it_with_no_outer_waters_kJ_per_mol": {"ωB97M-V": -8.7, "PBE0-D3(BJ)": -13.4, "r²SCAN-D4": -6.3, "LC-ωPBE-D3(BJ)": -12.8}}], "B3LYP-D4_harmonic_wavenumbers_cm⁻¹": "50 62 98 120 138 152 164 210 222 227 242 255 279 312 352 368 370 439 465 523 561 577 587 607 641 722 756 762 832 870 873 886 934 947 991 1033 1106 1144 1226 1282 1294 1379 1480 1507 1574 1627 1632 3173 3182 3190 3197 3762 3781 3841", "B3LYP-D4_atoms_Å": "Mo 0.000 0.000 0.000; O 0.363 -1.359 -1.562; C -0.151 -2.586 -1.410; C -0.040 -3.640 -2.323; C -0.631 -4.875 -2.013; C -1.329 -5.056 -0.813; C -1.452 -3.999 0.105; C -0.863 -2.774 -0.202; O -0.921 -1.673 0.577; H 0.505 -3.492 -3.258; H -0.543 -5.704 -2.720; H -1.785 -6.022 -0.585; H -1.999 -4.120 1.043; O 1.454 -0.157 0.900; O -1.024 1.009 0.953; O 0.511 1.262 -1.367; O -2.154 0.016 -1.436; H 0.964 0.895 -2.144; H -1.954 -0.291 -2.334; H -2.469 0.926 -1.552", "forms_compared_with_outer_waters": {"about": "Each is from its own search, and as DFT left it. Their free energies are by ωB97M-V and the learned potential's vibrations, and are unsure by about 10 kJ/mol. ", "forms": [{"form": "[MoO₂(C₆H₄O₂)(OH)(H₂O)]⁻", "spin": "singlet", "shape": "octahedral", "donors": {"phenolic O of C₆H₄O₂": 2, "O": 2, "OH": 1, "H₂O": 1}, "free_energy_kJ_per_mol": 0}, {"form": "[MoO₂(C₆H₄O₂)(OH)]⁻", "spin": "singlet", "shape": "trigonal bipyramidal", "donors": {"phenolic O of C₆H₄O₂": 2, "O": 2, "OH": 1}, "free_energy_kJ_per_mol": 4}]}, "its_clusters_with_outer_waters": [{"hydrogen_bonds_given_to_the_outer_waters": 3, "hydrogen_bonds_taken_from_them": 6, "ωB97M-V_charge_on_them_e": -0.14, "B3LYP-D4_bonds_to_the_centre_Å": {"phenolic O of C₆H₄O₂": [2.021, 2.164], "O": [1.716, 1.722], "OH": [1.898], "H₂O": [2.444]}, "ωB97M-V_chemical_potential_less_that_with_no_outer_waters_kJ_per_mol": 8.6}], "the_first_cluster's_B3LYP-D4_atoms_Å": "Mo 0.000 0.000 0.000; O 0.803 -1.602 -1.213; C 0.376 -2.839 -0.885; C 0.786 -4.020 -1.507; C 0.263 -5.244 -1.061; C -0.662 -5.283 -0.012; C -1.087 -4.097 0.607; C -0.568 -2.880 0.163; O -0.917 -1.676 0.661; H 1.510 -3.978 -2.324; H 0.586 -6.172 -1.539; H -1.061 -6.241 0.331; H -1.808 -4.111 1.426; O 1.288 0.017 1.143; O -1.226 0.991 0.679; O 0.711 1.139 -1.343; O -1.695 -0.307 -1.734; H 1.593 1.013 -1.804; H -1.260 -0.606 -2.563; H -2.085 0.584 -1.948; O 2.944 0.975 -2.768; H 3.250 0.058 -2.584; H 2.490 0.934 -3.639; O 3.417 -1.568 -1.839; H 3.632 -2.344 -2.377; H 2.442 -1.626 -1.661; O -4.918 0.654 -3.504; H -4.755 -0.120 -2.915; H -4.826 0.307 -4.405; O -3.369 3.643 -0.259; H -3.185 3.099 -1.061; H -3.900 4.385 -0.583; O -0.011 -1.212 -3.758; H 0.462 -1.405 -2.909; H -0.164 -2.073 -4.175; O -2.795 2.039 -2.422; H -2.050 2.321 -3.004; H -3.521 1.675 -2.980; O 3.689 -1.491 0.987; H 3.745 -1.595 0.014; H 2.865 -0.976 1.108; O 1.231 0.875 -4.973; H 1.443 0.736 -5.908; H 0.779 0.051 -4.665; O -4.210 -1.356 -1.682; H -4.256 -2.258 -2.035; H -3.252 -1.107 -1.725; O -0.330 2.660 -3.420; H 0.112 2.166 -4.142; H -0.005 2.197 -2.614; O -3.659 -1.540 1.110; H -2.680 -1.560 1.014; H -3.979 -1.468 0.186; O -4.574 -3.993 1.959; H -4.090 -4.651 1.438; H -4.217 -3.124 1.649"}], "run_times": ["a search by a learned potential (OrbMol-v2, with a cheap continuum), with single points by B3LYP-D4 in C-PCM water in PySCF, 4 runs (3 to 26 atoms): 18 to 613 s each on 8 vCPUs (AMD EPYC).", "relaxation of the likeliest forms by B3LYP-D4 in C-PCM water, in PySCF, 6 runs (3 to 14 atoms): 17 to 194 s each on 4 vCPUs (AMD EPYC).", "a search by a learned potential (OrbMol-v2, with a cheap continuum), with single points and forces by B3LYP-D4 in C-PCM water in PySCF, 3 runs (15 to 26 atoms): 166 to 973 s each on 8 vCPUs (AMD EPYC, Intel Xeon).", "a search by a learned potential (OrbMol-v2, with a cheap continuum and a closed-shell stand-in for the centre), with single points by B3LYP-D4 in C-PCM water in PySCF, 2 runs (15 to 26 atoms): 79 to 433 s each on 8 vCPUs (AMD EPYC, Intel Xeon).", "a search by a learned potential (OrbMol-v2, with a cheap continuum and a closed-shell stand-in for the centre), with single points and forces by B3LYP-D4 in C-PCM water in PySCF, 3 runs (15 to 26 atoms): 181 to 1,014 s each on 8 vCPUs (AMD EPYC, Intel Xeon).", "vibrations by B3LYP-D4 in C-PCM water, in PySCF, 3 runs (3 to 14 atoms): 5 to 352 s each on 4 vCPUs (AMD EPYC).", "def2-TZVPD single points in PySCF, in four functionals in SMD water, and in ωB97M-V also in C-PCM and a vacuum, 12 runs (3 to 20 atoms): 11 to 1,300 s each on 4 vCPUs (AMD EPYC, Intel Xeon).", "a search for forms with more bound waters by a learned potential (OrbMol-v2, with a cheap continuum), with single points by B3LYP-D4 in C-PCM water in PySCF, 2 runs (12 to 23 atoms): 43 to 73 s each on 8 vCPUs (AMD EPYC).", "a search of outer waters by a learned potential (OrbMol-v2, with a cheap continuum), 8 runs (42 to 56 atoms): 614 to 1,308 s each on 32 vCPUs (AMD EPYC).", "relaxation with outer waters by B3LYP-D4 in C-PCM water, in PySCF, 13 runs (42 to 56 atoms): 428 to 2,476 s each on 16 vCPUs (AMD EPYC, Intel Xeon).", "a search of outer waters by a learned potential (OrbMol-v2, with a cheap continuum), with a closed-shell stand-in for the centre, 5 runs (42 to 56 atoms): 408 to 1,537 s each on 32 vCPUs (AMD EPYC, Intel Xeon).", "vibrations with outer waters by B3LYP-D4 in C-PCM water, in PySCF, 12 runs (42 to 56 atoms): 1,084 to 2,583 s each on 32 vCPUs (AMD EPYC, Intel Xeon).", "def2-TZVPD single points in PySCF, in three functionals in SMD water, 6 runs (42 to 50 atoms): 581 to 996 s each on 16 vCPUs (AMD EPYC, Intel Xeon).", "relaxation of the likeliest forms by B3LYP-D4 in C-PCM water, in PySCF, 6 runs (17 to 20 atoms): 106 to 922 s each on 8 vCPUs (AMD EPYC, Intel Xeon).", "vibrations by B3LYP-D4 in C-PCM water, in PySCF, 2 runs (17 to 20 atoms): 299 to 476 s each on 16 vCPUs (AMD EPYC).", "def2-TZVPD single points in PySCF, in three functionals in SMD water, 2 runs (53 to 56 atoms): 841 to 1,294 s each on 32 vCPUs (AMD EPYC)."]}